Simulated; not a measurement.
{"formula": "ScCoGa2", "space_group": "Cmcm", "property": "relaxed structure and formation energy", "method": {"name": "r²SCAN", "program": "dft", "known_error": "On alloys and other crystals with few anions or none in our tests, it missed measured formation enthalpies by 0.05 eV per atom and volumes by 1.5% on average. Its competing phases and elements may have used any of our builds. Put on one zero, their energies agreed within 0.13 meV per atom in nine of ten, but about one magnetic run in fifty ended in another state."}, "notes": ["The hull is built from a list of measured and predicted phases of these elements, in the same method. Most of those were relaxed by a learned potential and then loosely by DFT, which in a few left the potential's cell as it was.", "In our tests the cohesive energies of 22 transition metals missed by 0.4 eV per atom on average, and a compound carries its elements' errors in proportion.", "The states at the Fermi level are averaged over about 0.1 eV.", "The formation energy is relative to hcp Sc (ferromagnetic in r²SCAN, unlike the real metal; the moments lower that metal by about 40 meV per Sc atom), ferromagnetic fcc Co (lower in r²SCAN than its usual form) and α-Ga.", "Our list of phases has no other structure of this formula, so none was compared.", "r²SCAN puts the magnetic metals Cr, Fe and Co too low in energy beside many of their compounds, so one that has been made can seem unstable, most of all where that element is among its competing phases. In our tests, the formation energies of CoSb, Co₂P, Zr₂Co, HfCo₂, FeGe, FeSi and Cr₃Si lay about 0.1 to 0.2 eV per atom above measured ones, but those of Pt's alloys with Cr or Fe (CrPt₃, FePt, FePt₃ and Fe₃Pt) lay about as far below."], "values": {"formation_energy_eV_per_atom": -0.5, "energy_above_hull_meV_per_atom": 25, "cohesive_energy_eV_per_atom": 4.11, "band_gap_eV": 0.0, "states_at_fermi_level_per_eV_per_atom": 0.71, "unenhanced_sommerfeld_coefficient_mJ_per_K2_per_mol_of_atoms": 1.68, "density_g_per_cm3": 6.62, "volume_Å3_per_atom": 15.25, "magnetic_order": "none", "dimensions_of_bonding": 3, "is_polar": false, "nearest_neighbours_Å": {"Co–Ga": 2.42, "Sc–Co": 2.62}, "neighbours": {"Sc": "3 Co (1 at 2.62 and 2 at 2.89 Å), 10 Ga (4 at 2.87, 2 at 2.99 and 4 at 3.11 Å) and 2 Sc at 3.51 Å [2 more Co at 3.49 Å]", "Co": "6 Ga (2 at 2.42 and 4 at 2.45 Å) and 3 Sc (1 at 2.62 and 2 at 2.89 Å)", "Ga": "3 Co (1 at 2.42 and 2 at 2.45 Å), 4 Ga (1 at 2.58, 1 at 2.76 and 2 at 2.93 Å) and 5 Sc (2 at 2.87, 1 at 2.99 and 2 at 3.11 Å)"}, "shortest_distances_of_other_pairs_Å": {"Co–Co": 3.9}, "lowest_mixture_of_other_formulas": [{"formula": "Sc3CoGa5", "space_group": "P-62m", "share_of_atoms": 0.692, "formation_energy_eV_per_atom": -0.651, "structure_is_by_analogy": true}, {"formula": "ScCo6Ga6", "space_group": "Immm", "share_of_atoms": 0.25, "formation_energy_eV_per_atom": -0.296, "structure_is_by_analogy": true}, {"formula": "Co", "share_of_atoms": 0.058}], "energy_above_that_mixture_meV_per_atom": 25}, "structure": {"cell": {"a": 3.987, "b": 9.429, "c": 6.491}, "sites": [["Sc", "4c", 0, 0.0714, 0.25], ["Co", "4c", 0, 0.7934, 0.25], ["Ga", "8f", 0, 0.3578, 0.0516]], "relaxed_in": "r²SCAN", "before_relaxation": {"source": "a guess, made by putting other elements into a known structure and scaling its cell", "space_group": "P2_1/m", "cell": {"a": 4.171, "b": 6.454, "c": 5.163, "beta": 112.53}, "sites": [["Sc", "2e", 0.0792, 0.25, 0.1625], ["Co", "2e", 0.8076, 0.25, 0.5952], ["Ga", "4f", 0.3747, 0.0505, 0.7366]]}}, "notes_on_the_results": {"notes": ["DFT reaches this structure both by itself and after a learned potential has taken the relaxation's first steps. No distortion of lower symmetry was looked for, except any that an order of spins or orbitals brings, so the crystal may be unstable against one.", "The crystal's relaxation began in space group P2_1/m with 8 atoms in the primitive cell, and ended within 0.03 Å of the higher symmetry of space group Cmcm.", "The relaxed crystal is itself among the listed phases, one built by analogy with a form of ScNiGa₂.", "No lower state came from starting with parallel or opposed spins. The first, coarse run had moments, which died in the relaxation."]}, "run_times": {"relaxation_and_ground_state": ["The learned potential PET-OMat, first guess at the structure, which DFT may not use (8 atoms): 7 s on 4 vCPUs (AMD EPYC).", "r²SCAN single point, 4 runs (8 atoms): from 17 s (72 k-points, spin-polarised) to 20 s (360 k-points, light settings) on 4 vCPUs (Intel Xeon), summing to 76 s.", "r²SCAN single point, 8 runs (spin-polarised, light settings): from 15 s (8 atoms, 360 k-points) to 54 s (16 atoms, 200 k-points) on 16 vCPUs (Intel Xeon), summing to 4.0 min.", "r²SCAN relaxation, 7 runs (8 atoms): from 12 s (288 k-points, 6 steps) to 87 s (320 k-points, spin-polarised, 9 steps) on 16 vCPUs, summing to 4.9 min.", "r²SCAN single point with band energies (8 atoms, 360 k-points, bands at 508 k-points): 15 s on 16 vCPUs (Intel Xeon).", "Together these used 2.5 vCPU-hours."]}}